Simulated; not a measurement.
{"formula": "Sr10Bi3Sb3", "space_group": "P-62m", "property": "plasma frequency and Fermi velocity", "method": {"name": "r²SCAN+rVV10", "program": "The DFT code and BoltzTraP2 26.3.1", "known_error": "In our tests on 28 metals, its plasma frequencies missed the measured ones by 13% in the median and were mostly too high, most of all in the magnets Fe and FeSn, at 1.7 and 2.6 times the measured."}, "notes": ["BoltzTraP2 interpolated the bands from 520 irreducible k-points. The sums over the Fermi surface are at 300 K, without spin–orbit coupling. The plasma frequency is Drude's, unscreened. All electrons are taken to have one mean free path λ, which isn't calculated. Correlations that make electrons heavier are left out.", "These are the figures of the magnetic order that is given, and can change much with that order."], "caution": "Some of these results are doubtful; see the notes after them.", "values": {"plasma_frequency_eV": 0.43, "rms_fermi_velocity_1e5_m_per_s": 2.48, "resistivity_times_mean_free_path_1e-16_ohm_m2": 740, "lowest_plasma_frequency_eV": 0.27, "highest_plasma_frequency_eV": 0.64, "resistivity_times_mean_free_path_along_best_axis_1e-16_ohm_m2": 392, "resistivity_times_mean_free_path_along_worst_axis_1e-16_ohm_m2": null, "spin_polarisation_of_current_percent": -43}, "structure": {"cell": {"a": 9.597, "c": 7.429}, "sites": [["Sr", "3f", 0.2523, 0, 0], ["Sr", "3g", 0.7472, 0, 0.5], ["Sr", "4h", "1/3", "2/3", 0.2526], ["Bi", "3f", 0.6096, 0, 0], ["Sb", "3g", 0.3898, 0, 0.5]], "relaxed_in": "r²SCAN+rVV10", "starting_structure": "a calculated one from the Alexandria database"}, "ground_state": {"method": "r²SCAN+rVV10", "program": "dft", "energy_above_hull_meV_per_atom": 2, "magnetic_order": "ferromagnetic", "kind_of_order_is_decided_in_this_method": false}, "notes_on_the_results": {"notes": ["The plasma frequency is 0.27 eV in the ab plane and 0.64 along c, with a root mean square of 0.43.", "The resistivity times λ is 1300 × 10⁻¹⁶ Ω m² in the ab plane and 392 along c, with a harmonic mean of 740. A product of over 999 isn't given as a value, since it is only rough, and the k-mesh's noise can make it far too low.", "The mean plasma frequency is 0.23 eV for the majority spin and 0.37 eV for the minority spin, which add in squares. In these sums the two spins have 0.03 and 0.02 states per eV and atom, with root-mean-square velocities of 1.64 and 3.55 × 10⁵ m/s. With one relaxation time, the current's spin polarisation is 43%, in favour of the minority spin.", "In this method it has few carriers, whose number rests on a slight overlap of the bands, so these figures are only rough.", "The remaining notes are on the crystal's structure and ground state.", "The magnetic order is undecided, since a rougher run with opposed spins, which are slight within the atomic spheres, ended near or below parallel spins and wasn't followed up. DFT often gives a metal weak moments that the real one lacks, so this one's may not be real."]}, "run_times": {"this_property": ["r²SCAN+rVV10 single point with band energies, 9 runs (16 atoms, 189 k-points, spin-polarised): from 39 s (bands at 20 k-points) to 2.9 min (bands at 520 k-points) on 16 vCPUs (AMD EPYC), summing to 17 min.", "BoltzTraP2, band interpolation and Boltzmann transport, 5 runs (16 atoms, 8 bands): from 2 s (20 irreducible k-points) to 4 s (520 irreducible k-points) on 4 vCPUs (Intel Xeon), summing to 13 s.", "Together these used 4.5 vCPU-hours."]}}